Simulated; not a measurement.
{"formula": "Sr2NiZn6", "space_group": "P-3m1", "property": "orbital make-up of the electronic states", "method": {"name": "r²SCAN, with Löwdin's projections of the states", "program": "our DFT code", "known_error": "In our tests on 61 crystals, our DFT code and VASP agreed within 0.05 eV on a centre and 1 point on a share nine times in ten, but another choice of orbitals often changes a share by 10 to 60% of itself, and typically moves a centre by 0.1 eV, or by 0.3 for an early metal's d and 0.7 for a metal's p."}, "notes": ["Our DFT code projects the states on free atoms' orbitals, made orthogonal by Löwdin's method, and our own script averages over energy, so counts and shares are approximate.", "A shell's centre is the mean energy of the middle 80% of its filled states, over all its element's atoms, and its marks are the means around their 10% and 90% points. Its count includes its share of the bonds, so a formally empty shell has one too.", "In our tests against measurement (in arXiv:1505.05245 and arXiv:2007.11150), r²SCAN put the d states of Zn and Cd 1.6 to 3.2 eV too high.", "Energies are from the Fermi level, and states are counted down to −12 eV, or −17 for Zn 3d. A shell may have gaps between its marks, so its centre is a mean and needn't be a level. Weight in a distant band can pull a mark far out, and the centre too.", "Densities of states are of both spins, and are converged to about 5%, except beside narrow peaks and in dips. Those at the Fermi level are averaged over about 0.1 eV, so beside a steep edge they take in its tail.", "The empty d shell of Sr is projected on for the shares, and not for the counts.", "The d shell of Sr is wide enough to take in part of the neighbours' states, so its weight at the Fermi level can be too high."], "caution": "Some of these results are doubtful; see the notes after them.", "values": {"filled_shells": {"Ni 3d": {"electrons_per_atom": 9.1, "centre_eV": -1.56, "lower_mark_eV": -2.3, "upper_mark_eV": -0.9}, "Zn 3d": {"electrons_per_atom": 10.0, "centre_eV": -7.4, "lower_mark_eV": -7.8, "upper_mark_eV": -7.0}}, "states_at_the_fermi_level_per_eV_per_atom": 0.44, "mean_states_per_eV_per_atom_in_ranges_from_the_fermi_level": {"−1.5 to 0 eV": 0.62, "−0.3 to 0 eV": 0.49, "0 to 0.3 eV": 0.5, "0 to 1.5 eV": 0.48}, "shares_at_the_fermi_level_percent": {"Sr 4d": 35, "Ni 3d": 12, "Zn 3d": 1, "the rest": 52}, "states_at_the_fermi_level_per_eV_per_atom_of_its_element": {"Sr 4d": 0.7, "Ni 3d": 0.49, "Zn 3d": 0.007}}, "structure": {"cell": {"a": 5.94, "c": 5.777}, "sites": [["Sr", "2d", "1/3", "2/3", 0.1582], ["Ni", "1a", 0, 0, 0], ["Zn", "6i", 0.1628, 0.8372, 0.6745]], "relaxed_in": "r²SCAN", "starting_structure": "a calculated one from the Alexandria database"}, "ground_state": {"method": "r²SCAN", "program": "our DFT code", "energy_above_hull_meV_per_atom": 116, "magnetic_order": "none"}, "notes_on_the_results": {"notes": ["Within 1.5 eV of the Fermi level the density of states, per eV and atom and averaged over about 0.1 eV, is highest (2.19) at the lower end of that range. Within 1.5 eV of the Fermi level it is lowest (0.35) at +0.95 eV.", "The rest of the states lies in shells that aren't named, such as most elements' outer s, or in no orbital, as between the atoms. At the Fermi level it is so large that the named shells are a poor description. Most metals' empty p shells aren't projected on, so their neighbours' counts and shares take in part of that weight."]}, "run_times": {"this_property": ["Our DFT code, r²SCAN single point with density of states, 2 runs (9 atoms, 294 k-points, 2,028-point k-mesh for the density of states): 10 to 22 s each on 16 vCPUs.", "Of these, the runs added for the analysis of the shells (methods run: r²SCAN) used 5.9 vCPU-minutes.", "Of these, the runs added for the analysis of the Fermi level (methods run: r²SCAN) used 2.7 vCPU-minutes.", "A calculation may also rest on runs that weren't added for it."]}}